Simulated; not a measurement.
{"formula": "Fe3Rh4Si", "space_group": "I4/mmm", "property": "relaxed structure and formation energy", "method": {"name": "r²SCAN", "program": "dft", "known_error": "On magnetic metals in our tests, it missed measured formation enthalpies by 0.08 eV per atom and volumes by 2% on average. Its competing phases and elements may have used any of our builds. Put on one zero, their energies agreed within 0.13 meV per atom in nine of ten, but about one magnetic run in fifty ended in another state."}, "notes": ["A learned potential took the relaxation's first steps, and DFT finished it. No distortion of lower symmetry was looked for, except any that an order of spins or orbitals brings, so the crystal may be unstable against one.", "The hull is built from a list of measured and predicted phases of these elements, in the same method. Most of those were relaxed by a learned potential and then loosely by DFT, which in a few left the potential's cell as it was.", "In our tests the cohesive energies of 22 transition metals missed by 0.4 eV per atom on average, and a compound carries its elements' errors in proportion.", "The states at the Fermi level are averaged over about 0.1 eV.", "A label such as Fe1 counts that element's sites, in the structure's order.", "The formation energy is relative to ferromagnetic bcc Fe, fcc Rh and diamond Si.", "Our list of phases has no other structure of this formula, so none was compared.", "r²SCAN puts the magnetic metals Cr, Fe and Co too low in energy beside many of their compounds, so one that has been made can seem unstable, most of all where that element is among its competing phases. In our tests, the formation energies of CoSb, Co₂P, Zr₂Co, HfCo₂, FeGe, FeSi and Cr₃Si lay about 0.1 to 0.2 eV per atom above measured ones, but those of Pt's alloys with Cr or Fe (CrPt₃, FePt, FePt₃ and Fe₃Pt) lay about as far below.", "The calculation leaves out spin–orbit coupling, which is strong on Rh, and can change or remove the moments, and with them the order and any gap.", "r²SCAN can give a metal moments that are too large, or that the real one lacks, and can choose the wrong order."], "values": {"formation_energy_eV_per_atom": -0.407, "energy_above_hull_meV_per_atom": 19, "cohesive_energy_eV_per_atom": 5.46, "band_gap_eV": 0.0, "states_at_fermi_level_per_eV_per_atom": 0.48, "unenhanced_sommerfeld_coefficient_mJ_per_K2_per_mol_of_atoms": 1.13, "density_g_per_cm3": 9.58, "volume_Å3_per_atom": 13.15, "magnetic_order": "ferromagnetic", "kind_of_order_is_decided_in_this_method": true, "net_moment_μB_per_formula_unit": 12.56, "dimensions_of_bonding": 3, "is_polar": false, "nearest_neighbours_Å": {"Fe–Rh": 2.52, "Rh–Si": 2.52}, "neighbours": {"Fe1": "8 Rh at 2.52 Å and 4 Si at 2.88 Å", "Fe2": "8 Rh at 2.64 Å and 4 Fe at 2.88 Å", "Rh": "6 Fe (2 at 2.52 and 4 at 2.64 Å), 2 Si at 2.52 Å and 5 Rh (4 at 2.88 and 1 at 2.97 Å)", "Si": "8 Rh at 2.52 Å and 4 Fe at 2.88 Å"}, "lowest_mixture_of_other_formulas": [{"formula": "Fe9Rh7", "space_group": "Pm-3m", "share_of_atoms": 0.5, "formation_energy_eV_per_atom": -0.226, "structure_is_by_analogy": true}, {"formula": "FeRh4Si2", "space_group": "R-3m", "share_of_atoms": 0.438, "formation_energy_eV_per_atom": -0.681, "structure_is_from": "Alexandria"}, {"formula": "FeRh", "space_group": "Pm-3m", "share_of_atoms": 0.062, "formation_energy_eV_per_atom": -0.235, "structure_is_from": "the Materials Project"}], "energy_above_that_mixture_meV_per_atom": 19}, "structure": {"cell": {"a": 4.077, "c": 12.659}, "sites": [["Fe", "2a", 0, 0, 0], ["Fe", "4e", 0, 0, 0.2504], ["Rh", "8g", 0, 0.5, 0.1173], ["Si", "2b", 0, 0, 0.5]], "relaxed_in": "r²SCAN", "before_relaxation": {"source": "a calculated one from the Alexandria database", "space_group": "I4/mmm", "cell": {"a": 4.1, "c": 12.729}, "sites": [["Fe", "2a", 0, 0, 0], ["Fe", "4e", 0, 0, 0.2501], ["Rh", "8g", 0, 0.5, 0.1172], ["Si", "2b", 0, 0, 0.5]]}}, "notes_on_the_results": {"notes": ["The relaxed crystal is itself among the listed phases, one from Alexandria."]}, "run_times": {"relaxation_and_ground_state": ["The learned potential PET-OMat, first guess at the structure, which DFT may not use (8 atoms): 8 s on 4 vCPUs (Intel Xeon).", "r²SCAN single point, 15 runs: from 7 s (8 atoms, 400 k-points, light settings) to 34 s (16 atoms, 288 k-points, spin-polarised, light settings) on 4 vCPUs, summing to 4.5 min.", "r²SCAN single point (16 atoms, 288 k-points, spin-polarised, light settings): 11 s on 16 vCPUs (AMD EPYC).", "r²SCAN relaxation, 3 runs (spin-polarised): from 43 s (8 atoms, 400 k-points, 5 steps) to 1.8 min (16 atoms, 243 k-points, 5 steps) on 4 vCPUs, summing to 3.5 min.", "r²SCAN single point (8 atoms, 400 k-points, spin-polarised, light settings): 28 s on 4 vCPUs (Intel Xeon 6975P-C).", "r²SCAN single point with band energies (8 atoms, 864 k-points, bands at 184 k-points, spin-polarised): 40 s on 4 vCPUs (Intel Xeon 6975P-C).", "Together these used 40 vCPU-minutes."]}}